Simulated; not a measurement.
{"formula": "Rb3Bi2ScSe6", "space_group": "C2/m", "property": "effective masses", "method": {"name": "r²SCAN+rVV10 without spin–orbit coupling or phonons, as the bare bands' conductivity masses, averaged over each edge's carriers at 300 K", "program": "The DFT code and BoltzTraP2 26.3.1", "known_error": "Without spin–orbit coupling, masses in compounds of Tl, Pb, Bi, Po or At can be far off, and in our tests on two lead chalcogenides were about four times the measured ones or more."}, "notes": ["A carrier's mass is the harmonic mean over directions.", "The distance to the next band is the least at one k-point, among the states within 0.1 eV of the edge.", "Spin–orbit coupling on its heavy atoms can change the masses markedly.", "Coordinates of k are in the reciprocal axes of the conventional cell.", "The remaining notes are on the crystal's structure and ground state.", "Without spin–orbit coupling, the gap in r²SCAN+rVV10 of a compound of Pb, Bi or Po can be far wider than the real one, as it is in PbTe and Bi₂Te₃.", "With spin–orbit coupling a gap in r²SCAN+rVV10 is usually too narrow, so it needn't be nearer the real one than the gap without."], "structure": {"cell": {"a": 7.29, "b": 12.615, "c": 8.235, "beta": 107.14}, "sites": [["Rb", "2a", 0, 0, 0], ["Rb", "4g", 0, 0.3268, 0], ["Bi", "4h", 0, 0.1659, 0.5], ["Sc", "2d", 0, 0.5, 0.5], ["Se", "4i", 0.2527, 0, 0.6997], ["Se", "8j", 0.2225, 0.343, 0.6969]], "relaxed_in": "r²SCAN+rVV10", "starting_structure": "a calculated one from the Alexandria database"}, "values": {"electron_mass_mₑ": 0.51, "electron_masses_by_direction_mₑ": {"along a": 0.33, "along b": 0.36, "normal to the ab plane": 7.5}, "electron_density_of_states_mass_mₑ": 0.86, "effective_density_of_conduction_states_at_300_K_per_cm3": 2e+19, "conduction_bottom_at": "zone-boundary point k = (0, 0, 0.5)", "distance_to_the_next_conduction_band_eV": 0.61, "hole_mass_mₑ": 0.73, "hole_masses_by_direction_mₑ": {"along b": 0.46, "along a": 0.54, "normal to the ab plane": 20}, "hole_density_of_states_mass_mₑ": 4.0, "effective_density_of_valence_states_at_300_K_per_cm3": 2e+20, "valence_top_at": "zone-boundary point k = (0.5, 0.5, −0.5)", "distance_to_the_next_valence_band_eV": 0.34}, "ground_state": {"method": "r²SCAN+rVV10", "program": "dft", "energy_above_hull_meV_per_atom": 3, "magnetic_order": "none"}, "run_times": {"this_property": ["r²SCAN+rVV10 single point with band energies, 6 runs (12 atoms, 24 k-points): from 6 s (bands at 55 k-points) to 21 s (bands at 320 k-points) on 16 vCPUs, summing to 89 s.", "BoltzTraP2, band interpolation and Boltzmann transport (12 atoms, 3 bands, 683 irreducible k-points): 33 s on 4 vCPUs (AMD EPYC).", "Together these used 26 vCPU-minutes."]}}